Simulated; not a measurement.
{"formula": "Dy(HCO2)3", "space_group": "R3m", "property": "effective masses", "method": {"name": "r²SCAN without spin–orbit coupling or phonons, as the bare bands' conductivity masses, averaged over each edge's carriers at 300 K", "program": "Our DFT code and BoltzTraP2 26.3.1", "known_error": "We have no test with 4f electrons in the core, and in our tests against HSE06 with spin–orbit coupling, r²SCAN's mean masses were 8% off for the electrons of 12 semiconductors and 13% off for the holes of nine, which were mostly too light."}, "notes": ["A carrier's mass is the harmonic mean over directions.", "The distance to the next band is the least at one k-point, among the states within 0.1 eV of the edge.", "Real 4f levels, which are left out, can lie within the gap, and then take the place of a band edge.", "Coordinates of k are in the reciprocal axes of the conventional cell.", "The remaining notes are on the crystal's structure and ground state.", "Dy is calculated as trivalent, with its 4f electrons held in the core, so their moment and levels are left out. Its PAW file is pslibrary's, regenerated with an added f projector that was set by agreement with VASP.", "The gap in r²SCAN is usually too narrow, but the 4f levels that are left out, above all Pr's and Tb's, can really lie inside a wide gap, and make the real one narrower still."], "values": {"electron_mass_mₑ": 1.3, "electron_masses_by_direction_mₑ": {"in the ab plane": 1.2, "along c": 1.6}, "electron_density_of_states_mass_mₑ": 2.1, "effective_density_of_conduction_states_at_300_K_per_cm3": 7.5e+19, "conduction_bottom_at": "zone-boundary point k = (0, 1, 0.5)", "distance_to_the_next_conduction_band_eV": 0.0, "hole_mass_mₑ": 2.1, "hole_masses_by_direction_mₑ": {"in the ab plane": 34, "along c": 0.71}, "hole_density_of_states_mass_mₑ": 12, "effective_density_of_valence_states_at_300_K_per_cm3": 1.1e+21, "valence_top_at": "zone-boundary point k = (0, 1, 0.5)", "distance_to_the_next_valence_band_eV": 0.0}, "structure": {"cell": {"a": 10.342, "c": 3.951}, "sites": [["Dy", "3a", 0, 0, 0], ["H", "9b", 0.1614, 0.8386, 0.4769], ["C", "9b", 0.1796, 0.8204, 0.2125], ["O", "9b", 0.1313, 0.8687, 0.9836], ["O", "9b", 0.2494, 0.7506, 0.1604]], "relaxed_in": "r²SCAN", "starting_structure": "a calculated one from the Open Quantum Materials Database"}, "ground_state": {"method": "r²SCAN", "program": "our DFT code", "energy_above_hull_meV_per_atom": 129, "magnetic_order_without_4f_moments": "none"}, "notes_on_the_results": {"notes": ["Two bands meet at the conduction bottom.", "Two bands meet at the valence top."]}, "run_times": {"this_property": ["Our DFT code, r²SCAN single point with band energies (13 atoms, 112 k-points, bands at 72 k-points): 13 s on 4 vCPUs (AMD EPYC).", "Our DFT code, r²SCAN single point with band energies, 4 runs (13 atoms, 112 k-points): from 9 s to 12 s (both of those: bands at 320 k-points) on 16 vCPUs (AMD EPYC), summing to 42 s.", "BoltzTraP2, band interpolation and Boltzmann transport (13 atoms, 5 bands, 470 irreducible k-points): 6 s on 4 vCPUs (Intel Xeon).", "Together these used 12 vCPU-minutes."]}}